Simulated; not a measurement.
{"formula": "Fe5RhIr6", "space_group": "Cmmm", "property": "orbital make-up of the electronic states", "method": {"name": "r²SCAN, with Löwdin's projections of the states", "program": "our DFT code", "known_error": "In our tests on 61 crystals, our DFT code and VASP agreed within 0.05 eV on a centre and 1 point on a share nine times in ten, but another choice of orbitals often changes a share by 10 to 60% of itself, and typically moves a centre by 0.1 eV, or by 0.3 for an early metal's d and 0.7 for a metal's p."}, "notes": ["Our DFT code projects the states on free atoms' orbitals, made orthogonal by Löwdin's method, and our own script averages over energy, so counts and shares are approximate.", "A shell's centre is the mean energy of the middle 80% of its filled states, over all its element's atoms, and its marks are the means around their 10% and 90% points. Its count includes its share of the bonds, so a formally empty shell has one too.", "Energies are from the Fermi level, and states are counted down to −12 eV. A shell may have gaps between its marks, so its centre is a mean and needn't be a level. Weight in a distant band can pull a mark far out, and the centre too.", "Densities of states are of both spins, and are converged to about 5%, except beside narrow peaks and in dips. Those at the Fermi level are averaged over about 0.1 eV, so beside a steep edge they take in its tail.", "The rest of the states lies in shells that aren't named, such as most elements' outer s, or in no orbital, as between the atoms. Most metals' empty p shells aren't projected on, so their neighbours' counts and shares take in part of that weight.", "These states are calculated without spin–orbit coupling, which would split Ir 5d.", "The remaining notes are on the crystal's structure and ground state.", "r²SCAN puts the magnetic metals Cr, Fe and Co too low in energy beside many of their compounds, so one that has been made can seem unstable, most of all where that element is among its competing phases.", "r²SCAN can give a metal moments that are too large, or that the real one lacks, and can choose the wrong order."], "values": {"filled_shells": {"Fe 3d": {"electrons_per_atom": 6.5, "centre_eV": -3.64, "lower_mark_eV": -5.8, "upper_mark_eV": -1.1}, "Rh 4d": {"electrons_per_atom": 8.2, "centre_eV": -3.07, "lower_mark_eV": -5.8, "upper_mark_eV": -0.6}, "Ir 5d": {"electrons_per_atom": 8.0, "centre_eV": -3.31, "lower_mark_eV": -5.9, "upper_mark_eV": -0.8}}, "states_at_the_fermi_level_per_eV_per_atom": 0.53, "mean_states_per_eV_per_atom_in_ranges_from_the_fermi_level": {"−1.5 to 0 eV": 1.05, "−0.3 to 0 eV": 0.77, "0 to 0.3 eV": 0.49, "0 to 1.5 eV": 0.97}, "shares_at_the_fermi_level_percent": {"Ir 5d": 52, "Fe 3d": 25, "Rh 4d": 10, "the rest": 13}, "states_at_the_fermi_level_per_eV_per_atom_of_its_element": {"Fe 3d": 0.32, "Rh 4d": 0.66, "Ir 5d": 0.55}}, "structure": {"cell": {"a": 3.891, "b": 11.71, "c": 7.086}, "sites": [["Fe", "2a", 0, 0, 0], ["Fe", "4i", 0, 0.3332, 0], ["Fe", "4j", 0, 0.3373, 0.5], ["Rh", "2d", 0, 0, 0.5], ["Ir", "4l", 0, 0.5, 0.24], ["Ir", "8n", 0, 0.1675, 0.246]], "relaxed_in": "r²SCAN", "starting_structure": "a calculated one from the Alexandria database"}, "ground_state": {"method": "r²SCAN", "program": "our DFT code", "energy_above_hull_meV_per_atom": 39, "magnetic_order": "antiferromagnetic"}, "notes_on_the_results": {"notes": ["Within 1.5 eV of the Fermi level the density of states, per eV and atom and averaged over about 0.1 eV, is highest (1.83) at the upper end of that range. Within 1.5 eV of the Fermi level it is lowest (0.49) at +0.10 eV."]}, "run_times": {"this_property": ["Our DFT code, r²SCAN single point with density of states (24 atoms, 150 k-points, 990-point k-mesh for the density of states, spin-polarised): 4.3 min on 16 vCPUs (Intel Xeon)."]}}